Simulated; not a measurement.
{"formula": "Y6RhP2S3", "space_group": "C2/m", "property": "plasma frequency and Fermi velocity", "method": {"name": "r²SCAN", "program": "The DFT code and BoltzTraP2 26.3.1", "known_error": "In our tests on 28 metals, its plasma frequencies missed the measured ones by 13% in the median and were mostly too high, most of all in the magnets Fe and FeSn, at 1.7 and 2.6 times the measured."}, "notes": ["BoltzTraP2 interpolated the bands from 4521 irreducible k-points. The sums over the Fermi surface are at 300 K, without spin–orbit coupling. The plasma frequency is Drude's, unscreened. All electrons are taken to have one mean free path λ, which isn't calculated. Correlations that make electrons heavier are left out."], "values": {"plasma_frequency_eV": 2.39, "rms_fermi_velocity_1e5_m_per_s": 3.37, "resistivity_times_mean_free_path_1e-16_ohm_m2": 32.9, "lowest_plasma_frequency_eV": 1.79, "highest_plasma_frequency_eV": 2.84, "resistivity_times_mean_free_path_along_best_axis_1e-16_ohm_m2": 24.4, "resistivity_times_mean_free_path_along_worst_axis_1e-16_ohm_m2": 53.5}, "structure": {"cell": {"a": 17.335, "b": 3.949, "c": 8.022, "beta": 103.64}, "sites": [["Y", "4i", 0.1626, 0, 0.0868], ["Y", "4i", 0.1692, 0, 0.579], ["Y", "4i", 0.4994, 0, 0.7541], ["Rh", "2a", 0, 0, 0], ["P", "4i", 0.3337, 0, 0.6652], ["S", "2c", 0, 0, 0.5], ["S", "4i", 0.3303, 0, 0.1674]], "relaxed_in": "r²SCAN", "starting_structure": "a calculated one from the Alexandria database"}, "ground_state": {"method": "r²SCAN", "program": "dft", "energy_above_hull_meV_per_atom": 60, "magnetic_order": "none"}, "notes_on_the_results": {"notes": ["The plasma frequency is 2.84 eV along b, 2.43 along c and 1.79 normal to the bc plane, with a root mean square of 2.39. On their own k-mesh, these sums have 0.43 states per eV and atom at the Fermi level.", "The resistivity times λ is 24.4 × 10⁻¹⁶ Ω m² along b, 31.9 at 3° from c and 53.5 at 3° from the normal to the bc plane, with a harmonic mean of 32.9."]}, "run_times": {"this_property": ["r²SCAN single point with band energies, 11 runs (12 atoms, 200 k-points): from 13 s (bands at 86 k-points) to 41 s (bands at 1,513 k-points) on 16 vCPUs (AMD EPYC), summing to 4.8 min.", "BoltzTraP2, band interpolation and Boltzmann transport, 4 runs (12 atoms, 4 bands): from 2 s (86 irreducible k-points) to 11 s (1,513 irreducible k-points) on 4 vCPUs (AMD EPYC), summing to 20 s.", "BoltzTraP2, band interpolation and Boltzmann transport (12 atoms, 4 bands, 4,521 irreducible k-points): 44 s on 32 vCPUs (AMD EPYC).", "Together these used 1.7 vCPU-hours."]}}